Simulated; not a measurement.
{"formula": "Sr8Au3In4N5", "space_group": "Immm", "property": "Bader charges", "method": {"name": "r²SCAN, with Bader's analysis of the density", "program": "our DFT code", "known_error": "In our tests on over 100 crystals, our DFT code's and VASP's mean charges of an element differed by 0.01 e in the median, and by about 0.3 e at most, in perchlorates, where our DFT code's match a calculation with all the electrons."}, "notes": ["Sites are numbered by element in the order of the structure's list, and are given only where an element's atoms differ by 0.05 e or more.", "A Bader charge is not an oxidation state: in a salt it's usually smaller, and in an alloy it also counts how the atoms share the space.", "Our own script averages the atoms' charges, and gives any maximum of the density on a bond between two like atoms of a non-metal or metalloid to those atoms.", "Electrons between the atoms, as in an electride, count as an atom's unless the density has a maximum there.", "The values leave out spin–orbit coupling."], "structure": {"cell": {"a": 3.939, "b": 12.773, "c": 18.866}, "sites": [["Sr", "8l", 0, 0.3443, 0.4021], ["Sr", "8l", 0, 0.3511, 0.2117], ["Au", "2a", 0, 0, 0], ["Au", "4i", 0, 0, 0.1905], ["In", "4g", 0, 0.3544, 0], ["In", "4i", 0, 0, 0.417], ["N", "2b", 0, 0.5, 0.5], ["N", "8l", 0, 0.1628, 0.1929]], "relaxed_in": "r²SCAN", "starting_structure": "a calculated one from the Open Quantum Materials Database"}, "values": {"mean_charges_e": {"Sr": 1.41, "Au": -0.19, "In": -0.65, "N": -1.61}, "charges_of_unlike_sites_e": {"Au1": -0.09, "Au2": -0.24, "In1": -0.6, "In2": -0.7, "N1": -1.44, "N2": -1.66}, "mean_basin_volumes_Å3": {"Sr": 19.8, "Au": 26.8, "In": 37.6, "N": 17.0}}, "ground_state": {"method": "r²SCAN", "program": "our DFT code", "energy_above_hull_meV_per_atom": 69, "magnetic_order": "none"}, "run_times": {"this_property": ["Our DFT code, r²SCAN single point with Bader charges (20 atoms, 216 k-points): 33 s on 16 vCPUs (Intel Xeon)."]}}